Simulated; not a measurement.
{"formula": "V2AuN", "space_group": "R-3m", "property": "orbital make-up of the electronic states", "method": {"name": "r²SCAN, with Löwdin's projections of the states", "program": "our DFT code", "known_error": "In our tests on 61 crystals, our DFT code and VASP agreed within 0.05 eV on a centre and 1 point on a share nine times in ten, but another choice of orbitals often changes a share by 10 to 60% of itself, and typically moves a centre by 0.1 eV, or by 0.3 for an early metal's d and 0.7 for a metal's p."}, "notes": ["Our DFT code projects the states on free atoms' orbitals, made orthogonal by Löwdin's method, and our own script averages over energy, so counts and shares are approximate.", "A shell's centre is the mean energy of the middle 80% of its filled states, over all its element's atoms, and its marks are the means around their 10% and 90% points. Its count includes its share of the bonds, so a formally empty shell has one too.", "What a shell has below the lowest energy that is counted, as in the 2s bands of N, O and F, is left out, so its count can be short.", "Energies are from the Fermi level, and states are counted down to −12 eV. A shell may have gaps between its marks, so its centre is a mean and needn't be a level. Weight in a distant band can pull a mark far out, and the centre too.", "Densities of states are of both spins, and are converged to about 5%, except beside narrow peaks and in dips. Those at the Fermi level are averaged over about 0.1 eV, so beside a steep edge they take in its tail.", "The rest of the states lies in shells that aren't named, such as most elements' outer s, or in no orbital, as between the atoms. Most metals' empty p shells aren't projected on, so their neighbours' counts and shares take in part of that weight.", "These states are calculated without spin–orbit coupling, which would split Au 5d.", "The remaining notes are on the crystal's structure and ground state.", "r²SCAN can give a metal moments that are too large, or that the real one lacks, and can choose the wrong order."], "structure": {"cell": {"a": 2.951, "c": 19.642}, "sites": [["V", "6c", 0, 0, 0.2192], ["Au", "3a", 0, 0, 0], ["N", "3b", 0, 0, 0.5]], "relaxed_in": "r²SCAN", "starting_structure": "a calculated one from the Alexandria database"}, "values": {"filled_shells": {"V 3d": {"electrons_per_atom": 3.7, "centre_eV": -2.52, "lower_mark_eV": -6.7, "upper_mark_eV": -0.4}, "Au 5d": {"electrons_per_atom": 9.6, "centre_eV": -4.81, "lower_mark_eV": -6.2, "upper_mark_eV": -2.8}, "N 2p": {"electrons_per_atom": 4.1, "centre_eV": -6.52, "lower_mark_eV": -7.8, "upper_mark_eV": -5.1}}, "states_at_the_fermi_level_per_eV_per_atom": 0.42, "mean_states_per_eV_per_atom_in_ranges_from_the_fermi_level": {"−1.5 to 0 eV": 0.74, "−0.3 to 0 eV": 0.49, "0 to 0.3 eV": 0.49, "0 to 1.5 eV": 0.87}, "shares_at_the_fermi_level_percent": {"V 3d": 80, "Au 5d": 7, "N 2p": 4, "the rest": 9}, "states_at_the_fermi_level_per_eV_per_atom_of_its_element": {"V 3d": 0.67, "Au 5d": 0.11, "N 2p": 0.064}}, "ground_state": {"method": "r²SCAN", "program": "our DFT code", "energy_above_hull_meV_per_atom": 72, "magnetic_order": "antiferromagnetic"}, "notes_on_the_results": {"notes": ["Within 1.5 eV of the Fermi level the density of states, per eV and atom and averaged over about 0.1 eV, is highest (1.41) at +0.85 eV. It stays above half of that from +0.33 to +1.08 eV. Within 1.5 eV of the Fermi level it is lowest (0.38) at +1.45 eV."]}, "run_times": {"this_property": ["Our DFT code, r²SCAN single point with density of states (8 atoms, 14×14×14 k-mesh, 26×26×26 k-mesh for the density of states, spin-polarised): 63 s on 16 vCPUs (AMD EPYC)."]}}